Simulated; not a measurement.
{"formula": "W3MoS8", "space_group": "P-6m2", "property": "Seebeck coefficient against doping and temperature", "of": {"carriers": "holes"}, "method": {"name": "Boltzmann equation at a constant relaxation time, on HSE06's bands with spin–orbit coupling, as our own script fitted them to its levels and r²SCAN's", "program": "The DFT code and BoltzTraP2 26.3.1", "known_error": "In our tests on 16 doped crystals with gaps under 1 eV in r²SCAN, it missed 66 measured coefficients by 20 μV/K in the median, and nine in ten by under 70. Our checks add no k-points between the lines that a note describes, so a value can occasionally be off by several times what they show, above all where many bands cross near an edge, as in a supercell."}, "notes": ["Each mass is that of one parabolic band with as many holes and the same conductivity or Seebeck coefficient.", "The values without an axis are for grains of all orientations side by side.", "While one sign of carrier conducts, the coefficient depends on how the relaxation time changes with energy, and not on its length. The second set of values has scattering in proportion to the density of states, which in doped crystals missed measurements by more, nearly always falling short, and sometimes had the wrong sign.", "Doping only moves the Fermi level in the static crystal's bands, which is crude at 10²¹ per cm³. Phonon drag and polarons are left out, and whether the crystal can be so doped or so heated isn't calculated."], "caution": "Some of these results are doubtful; see the notes after them.", "structure": {"cell": {"a": 3.171, "c": 24.954}, "sites": [["W", "1a", 0, 0, 0], ["W", "2h", "1/3", "2/3", 0.2503], ["Mo", "1b", 0, 0, 0.5], ["S", "2g", 0, 0, 0.1877], ["S", "2g", 0, 0, 0.3129], ["S", "2h", "1/3", "2/3", 0.0626], ["S", "2h", "1/3", "2/3", 0.4376]], "relaxed_in": "r²SCAN+rVV10", "starting_structure": "an ordered model of a disordered alloy, made by putting other elements into a structure from the Materials Project or the Crystallography Open Database and relaxing it with the learned potential PET-OMat"}, "values": {"net_doping_per_cm3": [1e+18, 1e+19, 1e+20, 1e+21], "seebeck_coefficient_microvolt_per_K": {"300 K": [435, 241, 80, 38], "600 K": [523, 326, 149, 65], "900 K": [582, 386, 202, 88]}, "seebeck_coefficient_with_scattering_by_density_of_states_microvolt_per_K": {"300 K": [404, 214, 57, 19], "600 K": [485, 289, 106, 25], "900 K": [529, 332, 142, 33]}, "seebeck_coefficient_by_axis_microvolt_per_K": {"a": {"300 K": [444, 249, 78, 34], "600 K": [524, 327, 145, 63], "900 K": [581, 385, 200, 87]}, "c": {"300 K": [377, 180, 121, null], "600 K": [510, 320, 186, null], "900 K": [590, 395, 215, null]}}, "conductivity_over_relaxation_time_1e18_per_ohm_m_s": {"300 K": [0.036, 0.35, 3.2, 33], "600 K": [0.034, 0.34, 3.3, 33], "900 K": [0.033, 0.33, 3.3, 32]}, "conductivity_over_relaxation_time_by_axis_1e18_per_ohm_m_s": {"a": {"300 K": [0.046, 0.46, 4.6, 46], "600 K": [0.046, 0.46, 4.5, 45], "900 K": [0.045, 0.45, 4.5, 44]}, "c": {"300 K": [0.014, 0.13, 0.56, null], "600 K": [0.0098, 0.095, 0.9, null], "900 K": [0.0097, 0.097, 1.0, null]}}, "undoped_seebeck_coefficient_microvolt_per_K": {"600 K": -130, "900 K": -61}, "undoped_seebeck_coefficient_with_scattering_by_density_of_states_microvolt_per_K": {"600 K": 212, "900 K": 262}, "undoped_seebeck_coefficient_by_axis_microvolt_per_K": {"a": {"600 K": -185, "900 K": -96}, "c": {"600 K": null, "900 K": null}}, "undoped_conductivity_over_relaxation_time_1e18_per_ohm_m_s": {"600 K": 1.6e-05, "900 K": 0.0018}, "undoped_conductivity_over_relaxation_time_by_axis_1e18_per_ohm_m_s": {"a": {"600 K": 2.2e-05, "900 K": 0.0026}, "c": {"600 K": 2.4e-06, "900 K": null}}, "undoped_carriers_of_each_sign_per_cm3": {"600 K": 210000000000000.0, "900 K": 2.6e+16}, "fermi_level_below_the_valence_band_top_eV": {"300 K": [-0.07, 0.0, 0.11, 0.48], "600 K": [-0.19, -0.07, 0.1, 0.47], "900 K": [-0.33, -0.15, 0.06, 0.46]}, "conductivity_mass_in_electron_masses": {"300 K": [0.79, 0.8, 0.87, 0.86], "600 K": [0.83, 0.84, 0.85, 0.86], "900 K": [0.84, 0.84, 0.85, 0.87]}, "seebeck_mass_in_electron_masses": {"300 K": [0.64, 0.63, 0.6, 1.3], "600 K": [0.63, 0.63, 0.65, 1.1], "900 K": [0.67, 0.67, 0.7, 1.0]}, "highest_power_factor_over_relaxation_time_1e10_W_per_m_K2_s": {"300 K": 4.7, "600 K": 14, "900 K": 25}, "doping_at_that_power_factor_per_cm3": {"300 K": 1e+21, "600 K": 1e+21, "900 K": 1e+21}, "seebeck_coefficient_at_that_power_factor_microvolt_per_K": {"300 K": 39, "600 K": 65, "900 K": 88}, "with_a_coefficient_of_at_least_100_microvolt_per_K": {"highest_power_factor_over_relaxation_time_1e10_W_per_m_K2_s": {"300 K": 2.4, "600 K": 8.0, "900 K": 23}, "doping_at_that_power_factor_per_cm3": {"300 K": 3e+19, "600 K": 2e+20, "900 K": 7e+20}, "seebeck_coefficient_at_that_power_factor_microvolt_per_K": {"300 K": 156, "600 K": 101, "900 K": 101}}, "gap_of_these_bands_eV": 1.29}, "ground_state": {"method": "r²SCAN+rVV10", "program": "dft", "energy_above_hull_meV_per_atom": 0, "magnetic_order": "none"}, "notes_on_the_results": {"notes": ["The bands are r²SCAN's, corrected by a fit to HSE06's own levels at 36 k-points. Near the edges the fit misses a point that is left out of it by about 5 meV, on average.", "The bands have a gap of 1.29 eV, against a gap of 0.93 eV in r²SCAN with spin–orbit coupling.", "The sums count the calculated bands' states within 1.2 eV of the band edges, with BoltzTraP2's limit on the Fermi function's argument (fd._FD_XMAX) set to 60. For the second set, our script finds the mean squared velocity at each energy in bins of 0.005 meV, on up to eight randomly shifted k-meshes.", "BoltzTraP2 interpolated the bands from 189 k-points that symmetry leaves distinct, and misses further points near the edges by about 12 meV. The crystal's lattice planes lie up to 25.0 Å apart, so each k-point near a band edge was put on a line of 16 across the zone, at right angles to those planes. As a check, the sums were repeated with lines of half as many, and with a Fourier series that is smoother from one line to the next, each time with other random shifts. That changes the given tables of Seebeck coefficients and conductivities by 5% or less, with a coefficient's size taken as at least 86 μV/K and at most 500. Any that it changes by over 5%, or doesn't give, is null, as is an axis's coefficient wherever its conductivity is. So is any mass or power factor that rests on one, or itself changes by over 10%, or whose best doping isn't settled.", "The undoped values hang on the gap, and the coefficient above all on the assumption that electrons and holes have the same relaxation time. At 600 and 900 K the two sets disagree even in its sign, so the bands alone don't settle it. At 600 and 900 K they hold only for a perfect crystal, since a real one's defects can outnumber so few carriers. At 300 K so few carriers cross the gap that they aren't given.", "The highest power factor is sought among the dopings of 10¹⁷ to 10²¹ per cm³ that give the coefficient the carriers' own sign, and leave the Fermi level within 0.5 eV of the gap. At 600 and 900 K it is still rising at one of those limits. At 300, 600 and 900 K its coefficient is under 100 μV/K in size, so the carriers' own conduction of heat would leave a poor thermoelectric.", "The remaining notes are on the crystal's structure and ground state.", "At its size, the gap in r²SCAN+rVV10 is typically 20 to 40% too narrow, by our tests, and can be under half the real one."]}, "run_times": {"this_property": ["r²SCAN single point, 2 runs (12 atoms): 8 s (49 k-points) and 18 s (288 k-points) on 4 vCPUs (AMD EPYC).", "r²SCAN single point with band energies (12 atoms, 200 k-points, bands at 91 k-points): 10 s on 16 vCPUs (AMD EPYC).", "r²SCAN single point with band energies (12 atoms, 200 k-points, bands at 13 k-points): 16 s on 4 vCPUs (AMD EPYC).", "r²SCAN+SOC single point with band energies, 5 runs (12 atoms, 162 k-points): from 15 s (bands at 6 k-points) to 73 s (bands at 75 k-points) on 16 vCPUs, summing to 3.4 min.", "Gaussian-process model of a hybrid's correction to the bands, 3 runs: 1 to 2 s each on 4 vCPUs, summing to 5 s.", "HSE06+SOC single point with band energies, 2 runs (12 atoms, 27 k-points, light settings): 2.1 min (bands at 12 k-points) and 2.5 min (bands at 18 k-points) on 16 vCPUs (AMD EPYC).", "BoltzTraP2, band interpolation and Boltzmann transport, 3 runs (12 atoms, 18 bands): from 28 s (105 irreducible k-points) to 69 s (189 irreducible k-points) on 4 vCPUs (AMD EPYC), summing to 2.7 min.", "Together these used 2.4 vCPU-hours."]}}